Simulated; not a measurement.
{"formula": "Ca2Au8Zn3Ga", "space_group": "C222", "property": "Mössbauer parameters", "of": {"nucleus": "197Au"}, "method": {"name": "r²SCAN", "program": "dft", "known_error": "Those of linear gold(I) were 11 to 38% too small, and those of square-planar gold(III) up to 1.9 mm/s off, most of all where the measured one is near zero."}, "notes": ["Spin–orbit coupling is left out, which can move the gradients at and beside Au. In our tests it moved some heavy elements' by next to nothing, and Bi's in Bi₂Se₃ by over half.", "The line was fitted to shifts from −1.47 to +2.45 mm/s, so one outside that range may be further off."], "structure": {"cell": {"a": 5.316, "b": 9.829, "c": 9.823}, "sites": [["Ca", "4k", 0.25, 0.25, 0.7511], ["Au", "4k", 0.25, 0.25, 0.0501], ["Au", "4k", 0.25, 0.25, 0.4508], ["Au", "8l", 0.2496, 0.4507, 0.2488], ["Zn", "2a", 0, 0, 0], ["Zn", "2b", 0, 0.5, 0], ["Zn", "2c", 0.5, 0, 0.5], ["Ga", "2d", 0, 0, 0.5]], "relaxed_in": "r²SCAN", "starting_structure": "a calculated one, made by putting other elements into a structure from the Materials Project or the Crystallography Open Database and relaxing it with the learned potential PET-OMat"}, "values": {"sites": {"Au1": {"isomer_shift_mm_per_s": null, "quadrupole_splitting_mm_per_s": 1.6, "Vzz_1e21_V_per_m2": 15.0, "asymmetry": 0.15, "Vzz_axis": "along c (towards a neighbouring Ca)"}, "Au2": {"isomer_shift_mm_per_s": null, "quadrupole_splitting_mm_per_s": 1.65, "Vzz_1e21_V_per_m2": 14.7, "asymmetry": 0.6, "Vzz_axis": "along c (towards a neighbouring Ca)"}, "Au3": {"isomer_shift_mm_per_s": null, "quadrupole_splitting_mm_per_s": 1.69, "Vzz_1e21_V_per_m2": 15.5, "asymmetry": 0.41, "Vzz_axis": "along b (towards a neighbouring Ca)"}}}, "ground_state": {"method": "r²SCAN", "program": "dft", "energy_above_hull_meV_per_atom": 18, "magnetic_order": "none"}, "notes_on_the_results": {"notes": ["The parameters are for atoms at rest. Velocities are for the γ ray of 77.3 keV. The splitting has the sign of eQVzz, for the ground level's tabulated quadrupole moment Q of +547 mb (Stone, IAEA, INDC(NDS)-0833, 2021). A site's number counts its element's sites in the structure's order.", "At Au1 the isomer shift comes out as +3.16 mm/s.", "At Au2 the isomer shift comes out as +3.00 mm/s.", "At Au3 the isomer shift comes out as +3.09 mm/s.", "By Löwdin's projections in the DFT code, Au1's d orbitals hold 9.75 electrons, and dxy + dx²−y² − (dxz + dyz)/2 − dz² is 0.00, with z along the axis of Vzz; Au2's d orbitals hold 9.71 electrons, and dxy + dx²−y² − (dxz + dyz)/2 − dz² is −0.03, with z along the axis of Vzz; Au3's d orbitals hold 9.73 electrons, and dxy + dx²−y² − (dxz + dyz)/2 − dz² is −0.01, with z along the axis of Vzz. These counts move charge from anions to cations, so they compare only between sites with like neighbours, and to about 0.03 electron. A positive imbalance makes Vzz more positive, but uneven p orbitals, which aren't counted, often outweigh it.", "The isomer shift is against a source in Pt, from the density at the nucleus by a straight line that is fitted to the measured shifts of 12 sites. It misses those by nearly a fifth of their range, so the shift isn't given as a value."]}, "run_times": {"this_property": ["r²SCAN single point with electric field gradients (14 atoms, 800 k-points): 4.1 min on 4 vCPUs (Intel Xeon).", "r²SCAN single point with electric field gradients on a coarser k-mesh as a check (14 atoms, 384 k-points): 75 s on 4 vCPUs (Intel Xeon).", "r²SCAN single point (14 atoms, 384 k-points): 44 s on 16 vCPUs (Intel Xeon).", "Together these used 33 vCPU-minutes."]}}